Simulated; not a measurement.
{"fragment": "CH2CHCH2", "formula": "C3H5", "covered_by": "Si*, 16 in the cell, or 13.7 a nm²", "face": "CoSi(100)", "about": "Part of a network of reactions for the thermal atomic layer deposition of CoSi on itself. The slab was cut from the crystal at rev-vdW-DF2's lattice (a = 4.419 Å), and is 7.5 Å thick, with its lowest 50% of atoms held and Co and Si outermost. In rev-vdW-DF2 it had the lowest surface energy, by only 1 to 3%, of 29 endings of 6 low-index faces that aren't polar, each in its smallest cell, at chemical potentials midway between those of the film's equilibria with its two neighbouring solids. In rev-vdW-DF2's tests of this slab with Cl, CO and an adatom, a finer k-mesh than the energies' moved an energy of adsorption by up to 0.008 eV (0.5%), a wider cell (where the site was the same) by 0.005 eV (0.3%), and more held layers by 0.01 eV (0.7%), where the percentages are of those energies' mean size. The clean slab has no moment in rev-vdW-DF2, but r²SCAN+rVV10 has a magnetic state that is 20 meV an atom lower, which isn't used.", "method": "Plane-wave PAW DFT in our DFT code. rev-vdW-DF2 made the structures and vibrations, from starts that learned potentials proposed, and r²SCAN+rVV10, optB88-vdW and RPBE are single points on those structures. optB88-vdW is close kin to rev-vdW-DF2, so their agreement shows little. RPBE has no dispersion, so it binds large fragments too weakly, to the slab and to each other. A star marks what is adsorbed. Energies are electronic, with no zero-point energy unless they say so. PET-MAD ran with D3 dispersion. The slab is Co48Si48, with its lowest 48 atoms held, in a cell of 1.17 nm² by 25 Å, with a dipole correction. Its k-mesh is 2×2 shifted for structures and 3×3 for energies, which are extrapolated from a Gaussian smearing of 0.2 eV. Each energy had a search for lower electronic states. rev-vdW-DF2's also tested for a magnet, and the other methods have spin only where it found one. In a bond or a structure the slab's atoms are marked (s) and the layer's (l), and z is from the slab's highest atom under the layer alone. Atoms count as bonded within 1.22 times the sum of their covalent radii plus 0.1 Å, and hollows of different stacking aren't told apart. Wavenumbers are with the slab held still, so by the reduced mass the stretch of a bond to one of its atoms is too low, by up to about half where that atom is much the lighter. The layer is held still too, so the stretch of a heavy atom's bond to one of its light atoms can be several times too low. The layer serves as the surface. Its atoms stay near their places in the lowest arrangement found in which all touch the slab, and none of the slab's moves by over about 1.8 Å. Each energy is taken against that layer alone. Whatever the equation names is added to the whole layer. Whether such a layer would form, or last at a process's temperature, isn't tested here.", "the_layer_alone_in_rev-vdW-DF2": {"copies_by_their_bonds": {"Si to 1 Co and 1 Si": 6, "Si to 2 Co and 1 Si": 3, "Si to 1 Co": 2, "Si to 2 Co and 2 Si": 2, "Si to 1 Si": 2, "Si to 2 Co and 3 Si": 1}, "contacts_of_bonding_length_between_copies": {"Si–Si": 22}}, "known_errors": ["Against 9 binding energies of H, O and small molecules on Ru, Rh and Ir, derived from measurements, the mean absolute error was 0.33 eV (29% of the mean size) in rev-vdW-DF2, 0.49 (43%) in r²SCAN+rVV10, 0.33 (29%) in optB88-vdW and 0.29 (25%) in RPBE. In rev-vdW-DF2, all of them were too strong. RPBE's error is mostly that of NH₃ and two alkanes, which it binds too weakly or not at all. In rev-vdW-DF2, 7 differences between them of over 0.2 eV (0.61 on average) were 25% off, and 100% had the right sign. So rev-vdW-DF2 missed our pass mark (0.2 eV and 25%, with differences under 50% off and 85% right in sign). Trends between faces are barely tested. No measured case had a halogen, a precursor or a large ligand, or was on Mo or a compound.", "That check is of clean faces. Among spectators only two values were checked, water's binding among O on Ru and CO's barrier to burning among O on Rh (with 0.44 of a layer, against the measured 0.5), and the mean absolute error was 0.18 eV (20% of the mean size) in rev-vdW-DF2, 0.33 (37%) in r²SCAN+rVV10, 0.18 (21%) in optB88-vdW and 0.27 (30%) in RPBE. These are too few for a pass.", "A lower arrangement may exist. A fragment that is no step's reactant has seldom had such a start.", "Of 161 random states and tops on covered faces, a search twice as long from another seed found one lower by over 0.1 eV for 29 (18%), by 1.12 eV at most, and only a higher one for 25. It found one for 1 of the 2 that had none.", "In 14 random cases with no spin in the narrower cells, VASP's r²SCAN+rVV10 gave the saddles' heights over their two ends within 0.008 eV of this program's on average (1.0% of their mean size), and 0.04 eV at worst."], "search": "The learned potential PET-MAD relaxed 112 starts, and then 64 changes to the lowest. Another learned potential relaxed the lowest again, with more starts. DFT relaxed 4 of the proposed structures.", "reaction": "3 CH4(g) → CH2CHCH2* + 3.5 H2(g)", "its_energy_eV": {"covered": {"rev-vdW-DF2": 1.53, "r²SCAN+rVV10": 1.74, "optB88-vdW": 1.71, "RPBE": 2.63, "range": "1.10 eV, 58% of their mean size (0.21 eV without RPBE)", "signs": "agree"}, "clean": {"rev-vdW-DF2": 1.83, "r²SCAN+rVV10": 2.02, "optB88-vdW": 1.83, "RPBE": 2.9}}, "rise_from_the_clean_face_eV": {"rev-vdW-DF2": -0.3, "r²SCAN+rVV10": -0.28, "optB88-vdW": -0.12, "RPBE": -0.27, "range": "0.18 eV, 74% of their mean size (0.18 eV without RPBE)", "signs": "agree"}, "in_rev-vdW-DF2": {"bonded": "C to 1 Si (×3)", "bonded_on_the_clean_face": "C to 1 Si; C to 1 Co (×2)", "bonds_to_the_slab_Å": {"C1–Si(l)": [1.91], "C4–Si(l)": [1.99], "C6–Si(l)": [1.92]}, "own_bonds_Å": {"C1–H2": 1.1, "C1–H3": 1.1, "C1–C4": 1.55, "C4–H5": 1.11, "C4–C6": 1.55, "C6–H7": 1.1, "C6–H8": 1.1}, "bader_charge_e": -1.78, "bader_charges_e": {"C1": -0.64, "H2": 0.01, "H3": 0.01, "C4": -0.56, "H5": 0.01, "C6": -0.64, "H7": 0.01, "H8": 0.01}, "work_function_eV": {"the_layer_alone": 4.54, "with_it": 4.37}, "structure_Å": "C1 0.00 0.00 3.23; H2 0.09 1.09 3.37; H3 -0.45 -0.41 4.15; C4 1.41 -0.61 3.03; H5 2.09 -0.06 3.72; C6 1.47 -2.12 3.39; H7 0.78 -2.35 4.22; H8 2.48 -2.38 3.73; Si(l) -1.16 -0.31 1.73; Si(l) 2.39 -0.38 1.32; Si(l) 1.02 -3.15 1.84"}, "doubts": ["Some of these results are doubtful; see the notes after them."], "notes_on_the_results": {"doubts": ["CH2CHCH2* moves an atom of the slab or the layer by 1.25 Å, so it doesn't simply lie on the face as that was cut."]}, "run_times": ["a search for a fragment's layers with the learned potential PET-MAD (120 atoms): 4,148 s on 16 vCPUs (AMD EPYC).", "anneals by molecular dynamics, and relaxations with a learned potential, and not DFT (112 atoms): 157 s on one shared H100.", "relaxations with a learned potential, and not DFT, 2 runs (112 to 120 atoms): 2 to 14 s each on one shared H100.", "rev-vdW-DF2 relaxation of a slab in our DFT code, 9 runs (112 to 120 atoms): 84 to 168 s each on 16 vCPUs (AMD EPYC, Intel Xeon).", "rev-vdW-DF2 single point on a slab in our DFT code, with a search for lower electronic states, 4 runs (112 to 120 atoms): 29 to 911 s each on 16 vCPUs (AMD EPYC, Intel Xeon).", "a search for a fragment's poses with the learned potential PET-MAD (120 atoms): 844 s on 16 vCPUs (AMD EPYC).", "r²SCAN+rVV10 single point on a slab in our DFT code, with a search for lower electronic states, 2 runs (112 to 120 atoms): 421 to 573 s each on 16 vCPUs (Intel Xeon).", "optB88-vdW single point on a slab in our DFT code, with a search for lower electronic states, 2 runs (112 to 120 atoms): 139 to 265 s each on 16 vCPUs (Intel Xeon).", "RPBE single point on a slab in our DFT code, with a search for lower electronic states, 2 runs (112 to 120 atoms): 55 to 171 s each on 16 vCPUs (Intel Xeon).", "rev-vdW-DF2 force constants of an adsorbate by finite differences in our DFT code, 2 runs (120 atoms): 466 to 485 s each on 16 vCPUs (Intel Xeon)."]}